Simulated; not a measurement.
{"material": "amorphous SiO₂/largely crystalline HfO₂ with an oxide layer of 75% B and 25% Ag", "family": "dipole layers between amorphous silica and largely crystalline hafnia", "design": {"dopant": "Ag", "codopant": "B", "share": 75}, "added_cations_1e14_per_cm2": {"Ag": 1.81, "B": 5.44}, "method": "Learned potentials made this structure. NEP89 quenched the two films, and PET-MAD relaxed them, and then, with every mass set to 25 u, melted the middle of the stack at 5000 K, held it at 3200 K for 4.5 ps, cooled it to 1400 K in 9 ps and then to 100 K, and relaxed it. r²SCAN at 500 eV (PAW, Γ point, dipole correction) then relaxed it for up to 12 steps, towards 0.12 eV/Å. Atoms tagged 0 stayed where the potentials put them, and those tagged 2 moved as one body. The undoped stacks' and crystalline oxides' values were calculated beforehand in the DFT code, with the same PAW files. A threshold shift is the vacuum step of a blank, which is the same stack with a layer of HfO₂, less this stack's.", "check_against_measurements": "This method missed its check: for six elements, differences between mean shifts were 0.32 V off, where 0.25 was allowed and predicting no change gives 0.44. That supports a large change's direction, and not its size. The other quantities are unchecked. No measured shift was compared for Ag. No measured shift was compared for B.", "limits": "There is no silicon channel, gate metal or fixed charge, and the layer was put at the interface by hand. The potentials have no explicit long-range electrostatics. PET-MAD's energies favour large dipoles more than r²SCAN's do, so it probably exaggerates differences between layers. The slab's free faces can set its gap. The melt's height is fixed by an assumed volume for each oxide, which the added thickness mostly repeats.", "note": "This is one small glass. Its step scatters from glass to glass by 0.6 to 1.2 V, depending on the layer, so only the mean of many is a prediction. A state's shares are as the DFT code divides it among the atoms, and another division would give other shares.", "zero_of_the_shifts": "The blank only adds HfO₂ to HfO₂, which should shift nothing, yet its vacuum step lies 0.26 ± 0.05 V from that of the stack with no layer, for an unknown cause. So the zero of these shifts is unsure by about that much, and those from the blank were mostly more negative than the measured ones.", "threshold_shift_of_all_cells_V": {"mean": -0.613, "standard_error": 0.095, "cells": 127, "mean_from_the_stack_with_no_layer": -0.352}, "r2SCAN": {"vacuum_step_hafnia_less_silica_eV": -3.961, "slab_gap_eV": 1.198, "highest_filled_state_shares": {"O": 0.39, "Si": 0.03, "Hf": 0.0, "B": 0.01, "Ag": 0.58}, "lowest_empty_state_shares": {"O": 0.39, "Si": 0.0, "Hf": 0.61, "B": 0.0, "Ag": 0.0}, "threshold_shift_V": 2.609, "largest_force_left_eV_per_angstrom": 0.554, "dopants": {"Ag": {"effective_coordination_number": 2.29, "oxygen_bond_angstrom": 2.202, "share_of_its_oxygens_on_Si": 0.2, "share_of_its_oxygens_on_Hf": 0.4}, "B": {"effective_coordination_number": 2.76, "oxygen_bond_angstrom": 1.354, "share_of_its_oxygens_on_Si": 0.07, "share_of_its_oxygens_on_Hf": 0.64}}, "Si_O_Si_bridges": 47, "oxygens_on_one_Si": 2, "O_O_bonds": 0}, "structure_from_the_learned_potentials": {"cell_angstrom": [10.5, 10.5, 29.0], "elements": "O O O O Si O O Si O Si O Si O O O O O Si Si O O Si Si Si O Si O O O Si O O O Si Si O O O Si O Si O O Si O Si O O Si O O O O O Si O O O O O O Si O Si Si O O O Si O O Si O O Hf O O O O O Hf O Hf Hf O O O Hf Hf O Hf Hf O O Hf Hf O O O O O O O O O Hf O O Hf Hf O O O O O O O Hf O O O Hf Hf Hf O Hf Hf O O O Hf O O O Hf O O O Hf O Hf O Hf O B O O B Ag O O B B O O O B O O O Ag B", "tags": "111010101100111010101010011111110101000001110000000000011001110011110001112212122212112122222111111122121221212212112121112111222212211221112122111111111111111111", "positions_angstrom": [[1.39, 4.188, 10.665], [5.157, 6.856, 10.388], [9.514, 7.592, 14.097], [5.884, 2.443, 5.75], [0.616, 1.667, 11.71], [0.564, 1.267, 5.665], [9.794, 2.47, 12.218], [8.22, 1.629, 8.55], [7.658, 8.377, 9.789], [2.994, 4.679, 10.83], [4.979, 0.571, 7.516], [3.121, 4.092, 7.933], [6.419, 9.564, 11.912], [0.462, 9.112, 10.071], [0.526, 0.146, 12.227], [8.508, 2.124, 5.511], [7.174, 1.687, 12.235], [9.2, 8.319, 6.128], [1.443, 8.093, 9.257], [8.0, 7.351, 5.522], [5.784, 0.929, 10.11], [5.835, 0.018, 8.769], [7.58, 8.514, 11.397], [1.862, 1.843, 9.028], [3.276, 1.653, 5.882], [4.404, 7.759, 9.35], [8.444, 2.126, 10.043], [3.421, 4.915, 9.296], [8.638, 5.997, 9.696], [0.934, 5.736, 11.011], [8.944, 9.243, 11.821], [0.846, 6.624, 9.666], [7.012, 6.582, 7.799], [8.508, 5.71, 11.289], [3.934, 6.487, 6.42], [2.929, 8.296, 9.83], [9.583, 1.3, 7.747], [5.411, 6.386, 5.726], [4.66, 1.943, 6.7], [0.157, 7.94, 5.478], [6.974, 6.236, 6.197], [0.647, 1.658, 10.079], [2.046, 2.102, 12.361], [8.313, 2.645, 11.56], [1.915, 0.639, 7.936], [9.534, 1.0, 6.144], [1.792, 3.168, 8.065], [2.84, 7.321, 5.561], [8.152, 7.243, 8.759], [7.395, 0.229, 8.362], [2.162, 9.77, 5.675], [4.149, 7.168, 7.862], [7.429, 4.682, 5.879], [3.195, 5.057, 6.645], [1.643, 8.293, 6.058], [4.572, 1.103, 12.301], [2.457, 6.007, 11.664], [9.048, 9.944, 5.876], [7.467, 2.858, 7.792], [7.653, 6.95, 11.962], [5.741, 8.793, 17.758], [6.029, 0.656, 11.68], [4.41, 3.12, 7.789], [1.981, 0.748, 6.29], [3.473, 2.076, 11.592], [3.175, 1.758, 10.01], [5.291, 9.083, 9.062], [3.966, 3.644, 11.603], [7.337, 3.072, 6.184], [9.196, 7.953, 7.73], [1.437, 8.235, 7.655], [0.03, 9.264, 11.624], [10.183, 1.318, 16.241], [0.429, 8.607, 19.907], [2.229, 0.541, 23.094], [0.477, 6.94, 23.518], [7.904, 2.028, 16.037], [2.233, 9.788, 21.51], [9.38, 8.819, 17.826], [5.73, 9.795, 21.506], [9.228, 0.542, 23.092], [5.73, 7.268, 21.707], [0.273, 2.078, 17.921], [5.729, 0.545, 23.09], [8.894, 6.462, 18.679], [5.548, 3.499, 17.726], [5.729, 2.018, 21.7], [7.448, 2.509, 17.839], [7.481, 8.382, 21.99], [7.48, 4.499, 23.463], [5.729, 5.794, 23.095], [0.481, 3.127, 21.992], [3.981, 4.499, 23.466], [0.445, 3.313, 19.863], [0.368, 7.332, 18.157], [7.526, 7.728, 17.816], [2.571, 0.341, 17.465], [2.21, 3.018, 17.882], [6.094, 1.122, 18.491], [0.717, 5.783, 19.366], [0.48, 4.497, 23.463], [9.23, 7.263, 21.697], [9.365, 3.608, 17.774], [7.483, 6.942, 23.517], [7.501, 8.967, 19.751], [7.48, 3.132, 21.989], [2.23, 7.26, 21.704], [10.164, 6.758, 16.176], [3.978, 8.38, 21.994], [9.372, 4.7, 19.428], [7.48, 9.75, 23.465], [0.478, 9.747, 23.46], [7.449, 3.787, 19.697], [2.23, 2.01, 21.702], [3.893, 0.636, 19.578], [4.059, 8.576, 19.782], [3.978, 6.94, 23.522], [5.52, 4.751, 19.312], [9.231, 2.013, 21.702], [6.202, 6.383, 18.504], [3.98, 3.345, 19.86], [2.249, 4.442, 19.356], [3.979, 3.131, 21.992], [4.021, 7.54, 17.643], [3.689, 5.771, 18.876], [2.268, 9.863, 19.365], [2.229, 5.791, 23.095], [5.729, 4.546, 21.508], [3.979, 1.69, 23.518], [3.981, 9.749, 23.467], [4.079, 1.927, 18.026], [7.479, 1.692, 23.515], [9.227, 9.791, 21.507], [8.805, 1.252, 18.7], [5.623, 9.922, 19.432], [9.231, 4.54, 21.506], [0.48, 1.689, 23.521], [2.156, 8.277, 18.169], [9.379, 9.996, 19.422], [1.801, 6.313, 16.768], [9.229, 5.793, 23.089], [0.657, 0.588, 19.266], [0.481, 8.377, 21.989], [2.232, 4.539, 21.51], [1.015, 6.556, 15.722], [4.447, 0.835, 16.276], [7.906, 4.235, 11.618], [9.112, 7.271, 15.351], [5.197, 6.048, 12.278], [5.487, 5.081, 14.139], [3.658, 9.036, 16.236], [0.319, 7.485, 13.661], [3.526, 10.329, 16.546], [0.721, 8.075, 12.513], [4.698, 6.39, 16.128], [8.486, 10.364, 15.269], [8.883, 1.017, 15.773], [7.894, 7.332, 15.897], [1.268, 6.807, 14.416], [10.054, 5.725, 11.851], [6.354, 0.006, 15.403], [5.099, 5.742, 15.116]]}, "structure_after_r2SCAN": {"cell_angstrom": [10.5, 10.5, 29.0], "elements": "O O O O Si O O Si O Si O Si O O O O O Si Si O O Si Si Si O Si O O O Si O O O Si Si O O O Si O Si O O Si O Si O O Si O O O O O Si O O O O O O Si O Si Si O O O Si O O Si O O Hf O O O O O Hf O Hf Hf O O O Hf Hf O Hf Hf O O Hf Hf O O O O O O O O O Hf O O Hf Hf O O O O O O O Hf O O O Hf Hf Hf O Hf Hf O O O Hf O O O Hf O O O Hf O Hf O Hf O B O O B Ag O O B B O O O B O O O Ag B", "tags": "111010101100111010101010011111110101000001110000000000011001110011110001112212122212112122222111111122121221212212112121112111222212211221112122111111111111111111", "positions_angstrom": [[1.366, 4.218, 10.684], [5.092, 6.83, 10.408], [9.844, 8.085, 14.434], [5.884, 2.443, 5.75], [0.61, 1.71, 11.71], [0.564, 1.267, 5.665], [9.792, 2.519, 12.221], [8.22, 1.629, 8.55], [7.666, 8.38, 9.798], [2.976, 4.718, 10.835], [4.979, 0.571, 7.516], [3.121, 4.092, 7.933], [6.446, 9.604, 11.914], [0.48, 9.15, 10.077], [0.478, 0.2, 12.255], [8.508, 2.124, 5.511], [7.172, 1.721, 12.245], [9.2, 8.319, 6.128], [1.448, 8.115, 9.254], [8.0, 7.351, 5.522], [5.779, 0.944, 10.106], [5.835, 0.018, 8.769], [7.589, 8.526, 11.398], [1.862, 1.843, 9.028], [3.276, 1.653, 5.882], [4.399, 7.761, 9.347], [8.444, 2.124, 10.05], [3.396, 4.918, 9.3], [8.632, 6.009, 9.716], [0.909, 5.763, 11.022], [8.97, 9.211, 11.851], [0.833, 6.661, 9.685], [7.012, 6.582, 7.799], [8.499, 5.743, 11.309], [3.934, 6.487, 6.42], [2.931, 8.323, 9.828], [9.583, 1.3, 7.747], [5.411, 6.386, 5.726], [4.66, 1.943, 6.7], [0.157, 7.94, 5.478], [6.974, 6.236, 6.197], [0.65, 1.673, 10.086], [2.044, 2.117, 12.375], [8.314, 2.675, 11.551], [1.915, 0.639, 7.936], [9.534, 1.0, 6.144], [1.792, 3.168, 8.065], [2.84, 7.321, 5.561], [8.152, 7.243, 8.759], [7.395, 0.229, 8.362], [2.162, 9.77, 5.675], [4.149, 7.168, 7.862], [7.429, 4.682, 5.879], [3.195, 5.057, 6.645], [1.643, 8.293, 6.058], [4.578, 1.146, 12.301], [2.43, 6.034, 11.684], [9.048, 9.944, 5.876], [7.467, 2.858, 7.792], [7.642, 6.976, 11.993], [6.154, 9.656, 18.294], [6.029, 0.689, 11.67], [4.41, 3.12, 7.789], [1.981, 0.748, 6.29], [3.47, 2.116, 11.592], [3.171, 1.784, 10.02], [5.306, 9.078, 9.08], [3.942, 3.691, 11.63], [7.337, 3.072, 6.184], [9.196, 7.953, 7.73], [1.437, 8.235, 7.655], [0.046, 9.312, 11.618], [10.678, 2.234, 16.859], [0.94, 9.654, 20.419], [2.745, 1.649, 23.616], [0.993, 8.048, 24.04], [8.431, 2.974, 16.602], [2.748, 10.896, 22.032], [9.882, 9.887, 18.328], [6.246, 10.903, 22.028], [9.744, 1.65, 23.614], [6.246, 8.376, 22.229], [0.814, 3.101, 18.456], [6.245, 1.653, 23.613], [9.508, 7.542, 19.135], [6.081, 4.51, 18.266], [6.245, 3.126, 22.223], [7.968, 3.512, 18.375], [7.996, 9.49, 22.512], [7.996, 5.607, 23.985], [6.245, 6.902, 23.617], [0.997, 4.235, 22.514], [4.496, 5.607, 23.989], [0.975, 4.407, 20.394], [0.883, 8.437, 18.584], [8.053, 8.748, 18.271], [3.018, 1.41, 17.985], [2.74, 4.079, 18.414], [6.602, 2.082, 18.952], [1.289, 6.815, 19.677], [0.995, 5.605, 23.985], [9.746, 8.371, 22.219], [9.89, 4.634, 18.292], [7.998, 8.05, 24.039], [8.0, 10.013, 20.261], [7.996, 4.24, 22.511], [2.745, 8.368, 22.226], [10.76, 7.913, 16.581], [4.494, 9.488, 22.516], [9.899, 5.762, 19.909], [7.996, 10.858, 23.987], [0.994, 10.855, 23.983], [7.993, 4.793, 20.251], [2.745, 3.118, 22.224], [4.413, 1.69, 20.062], [4.515, 9.681, 20.415], [4.493, 8.048, 24.044], [6.067, 5.799, 19.816], [9.746, 3.121, 22.225], [6.983, 7.278, 19.057], [4.503, 4.41, 20.401], [2.805, 5.508, 19.861], [4.495, 4.239, 22.514], [4.359, 8.55, 17.84], [4.259, 6.809, 19.258], [2.789, 10.924, 19.892], [2.745, 6.899, 23.618], [6.245, 5.654, 22.03], [4.495, 2.798, 24.04], [4.497, 10.857, 23.989], [4.612, 2.981, 18.525], [7.994, 2.8, 24.038], [9.743, 10.899, 22.029], [9.315, 2.302, 19.285], [6.104, 10.89, 19.918], [9.746, 5.648, 22.028], [0.995, 2.797, 24.043], [2.673, 9.352, 18.69], [9.881, 11.035, 19.942], [2.447, 7.58, 17.047], [9.745, 6.901, 23.612], [1.158, 1.643, 19.834], [0.996, 9.485, 22.511], [2.748, 5.647, 22.033], [1.565, 7.675, 16.038], [4.872, 1.944, 16.753], [7.91, 4.261, 11.634], [9.593, 8.095, 15.764], [5.069, 6.39, 12.434], [5.424, 5.838, 14.491], [4.081, 10.158, 16.652], [0.61, 7.973, 13.871], [3.946, 11.446, 17.019], [0.82, 8.199, 12.557], [5.251, 7.394, 16.457], [8.946, 11.248, 15.962], [9.374, 1.916, 16.392], [8.425, 8.197, 16.407], [1.694, 7.641, 14.696], [10.042, 5.804, 11.88], [6.794, 1.047, 15.86], [5.339, 6.627, 15.44]]}, "run_times": ["melt and quench of 2 cells with the learned potential PET-MAD, 64 runs (162 atoms): 2,825 to 5,617 s each on 4 vCPUs (AMD EPYC, Intel Xeon).", "r²SCAN relaxation, 127 runs (162 atoms): 125 to 1,172 s each on 16 vCPUs (AMD EPYC, Intel Xeon).", "HSE06 single point, 4 runs (162 atoms): 470 to 717 s each on 16 vCPUs (AMD EPYC, Intel Xeon)."]}